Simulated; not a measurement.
{"fragment": "Ru(dmbd)(CO)3", "formula": "RuC9H10O3", "covered_by": "NH*, 12 in the cell, or 7.5 a nm²", "abbreviations": {"dmbd": "2,3-dimethylbutadiene, C6H10"}, "face": "Ru(0001)", "about": "Part of a network of reactions for the thermal atomic layer deposition of Ru on itself. The slab was cut from the crystal at rev-vdW-DF2's lattice (a = 2.711, c = 4.276 Å), and is 6.4 Å thick, with its lowest 50% of atoms held. In rev-vdW-DF2's tests of this slab with Cl, CO and an adatom, a finer k-mesh than the energies' moved an energy of adsorption by up to 0.01 eV (0.5%), a wider cell (where the site was the same) by 0.01 eV (0.6%), and more held layers by 0.07 eV (3.3%), where the percentages are of those energies' mean size.", "method": "Plane-wave PAW DFT in our DFT code. rev-vdW-DF2 made the structures and vibrations, from starts that learned potentials proposed, and r²SCAN+rVV10, optB88-vdW and RPBE are single points on those structures. optB88-vdW is close kin to rev-vdW-DF2, so their agreement shows little. RPBE has no dispersion, so it binds large fragments too weakly, to the slab and to each other. A star marks what is adsorbed. Energies are electronic, with no zero-point energy unless they say so. PET-MAD ran with D3 dispersion. The slab is Ru100, with its lowest 50 atoms held, in a cell of 1.59 nm² by 27.5 Å, with a dipole correction. Its k-mesh is 2×2 shifted for structures and 3×3 shifted for energies, which are extrapolated from a Gaussian smearing of 0.2 eV. Each energy had a search for lower electronic states. rev-vdW-DF2's also tested for a magnet, and the other methods have spin only where it found one. In a bond or a structure the slab's atoms are marked (s) and the layer's (l), and z is from the slab's highest atom under the layer alone. Atoms count as bonded within 1.22 times the sum of their covalent radii plus 0.1 Å, and hollows of different stacking aren't told apart. Wavenumbers are with the slab held still, so by the reduced mass the stretch of a bond to one of its atoms is too low, by up to about half where that atom is much the lighter. The layer is held still too, so the stretch of a heavy atom's bond to one of its light atoms can be several times too low. The layer's copies are spectators, and whatever the equation names is added to them. Every structure has that same count, which stay whole on the slab but are arranged anew, and its energy is taken against the layer alone, as its own search arranged it, which needn't be the lowest way. What is added can squeeze the spectators into the rest of a small cell, which can cost more than on a wide face at this coverage. Only a metal atom that is added, bare or in a complex, may bond to spectators, and not if one of its ligands is their like. Any other bond to one counts as another species, and so as another step. Whether such a layer would form, or last at a process's temperature, isn't tested here.", "the_layer_alone_in_rev-vdW-DF2": {"copies_by_their_bonds": {"N to 3 Ru": 12}}, "known_errors": ["Against 9 binding energies of H, O and small molecules on Ru, Rh and Ir, derived from measurements, the mean absolute error was 0.33 eV (29% of the mean size) in rev-vdW-DF2, 0.49 (43%) in r²SCAN+rVV10, 0.33 (29%) in optB88-vdW and 0.29 (25%) in RPBE. In rev-vdW-DF2, all of them were too strong. RPBE's error is mostly that of NH₃ and two alkanes, which it binds too weakly or not at all. In rev-vdW-DF2, 7 differences between them of over 0.2 eV (0.61 on average) were 25% off, and 100% had the right sign. So rev-vdW-DF2 missed our pass mark (0.2 eV and 25%, with differences under 50% off and 85% right in sign). Trends between faces are barely tested. No measured case had a halogen, a precursor or a large ligand, or was on Mo or a compound.", "In all 26 whole reactions that were checked against tabulated enthalpies (of metal halides, carbonyls and RuO₄), all four methods put the way from the gaseous precursor to the film too far uphill, by a mean 1.6 to 1.9 eV a molecule (47% to 57% of the mean size). Their spread doesn't show this error, and how it's shared among the steps is unknown.", "That check is of clean faces. Among spectators only two values were checked, water's binding among O on Ru and CO's barrier to burning among O on Rh (with 0.44 of a layer, against the measured 0.5), and the mean absolute error was 0.18 eV (20% of the mean size) in rev-vdW-DF2, 0.33 (37%) in r²SCAN+rVV10, 0.18 (21%) in optB88-vdW and 0.27 (30%) in RPBE. These are too few for a pass.", "A lower arrangement may exist. A fragment that is no step's reactant has seldom had such a start.", "Of 161 random states and tops on covered faces, a search twice as long from another seed found one lower by over 0.1 eV for 29 (18%), by 1.12 eV at most, and only a higher one for 25. It found one for 1 of the 2 that had none.", "In 14 random cases with no spin in the narrower cells, VASP's r²SCAN+rVV10 gave the saddles' heights over their two ends within 0.008 eV of this program's on average (1.0% of their mean size), and 0.04 eV at worst."], "search": "The learned potential PET-MAD relaxed 56 starts, and then 32 changes to the lowest. The starts brought the free molecule down onto the layer or into a hole in it, or took its poses from the clean face, so a lower form may lie behind a barrier. Some were set aside, as it broke up (2 starts). Another learned potential relaxed the lowest again. DFT relaxed 5 of the proposed structures.", "reaction": "Ru(dmbd)(CO)3(g) → Ru(dmbd)(CO)3*", "its_energy_eV": {"covered": {"rev-vdW-DF2": -2.96, "r²SCAN+rVV10": -3.65, "optB88-vdW": -2.75, "RPBE": 0.62, "range": "4.27 eV, 171% of their mean size (0.90 eV without RPBE)", "signs": "differ, but only by RPBE's"}, "clean": {"rev-vdW-DF2": -3.77, "r²SCAN+rVV10": -4.39, "optB88-vdW": -3.63, "RPBE": -0.92}}, "rise_from_the_clean_face_eV": {"rev-vdW-DF2": 0.81, "r²SCAN+rVV10": 0.74, "optB88-vdW": 0.88, "RPBE": 1.54, "range": "0.80 eV, 81% of their mean size (0.14 eV without RPBE)", "signs": "agree"}, "entrance": "PET-MAD pressed the molecule through the layer onto the slab and lifted it off in several ways, and DFT relaxed only the highest point of the lowest one or two, with the height of its centre held and springs that keep its bonds from stretching far, which can raise it. A point whose layer then moved by over 0.8 Å is passed over, so the easiest way in may be lower. It lay 4.3 Å from the slab, and at -0.31 eV against the free molecule in rev-vdW-DF2. So no clear barrier over the gas was seen, but the potential may hide one further in.", "in_rev-vdW-DF2": {"bonded": "Ru to 3 Ru; C to 1 Ru (×2); C to 3 Ru; C to 2 Ru; O to 1 Ru", "bonded_on_the_clean_face": "Ru to 3 Ru; C to 1 Ru (×2); C to 3 Ru; C to 2 Ru; O to 1 Ru", "bonds_to_the_slab_Å": {"Ru1–Ru(s)": [2.63, 2.72, 2.75], "C11–Ru(s)": [2.29], "C18–Ru(s)": [2.06, 2.06, 2.08], "C20–Ru(s)": [2.06, 2.42], "O21–Ru(s)": [2.29], "C22–Ru(s)": [2.09]}, "own_bonds_Å": {"Ru1–C2": 2.23, "Ru1–C5": 2.17, "C2–C5": 1.42, "C5–C6": 1.51, "Ru1–C10": 2.24, "C5–C10": 1.45, "C10–C11": 1.47, "C10–C14": 1.51, "Ru1–O19": 2.29, "C18–O19": 1.25, "Ru1–C20": 1.96, "C20–O21": 1.24, "Ru1–C22": 2.04, "C22–O23": 1.19}, "bader_charge_e": -1.3, "bader_charges_e": {"Ru1": 0.68, "C2": -0.13, "C5": -0.06, "C6": 0.03, "C10": -0.09, "C11": -0.16, "C14": 0.04, "C18": 0.42, "O19": -1.1, "C20": 0.53, "O21": -1.12, "C22": 0.74, "O23": -1.14}, "work_function_eV": {"the_layer_alone": 3.21, "with_it": 3.61}, "wavenumbers_cm-1": "75 89 96 109 132 133 170 171 192 212 222 240 250 264 265 281 295 320 342 379 388 405 410 418 422 452 456 463 469 481 510 555 572 599 708 737 848 874 908 967 986 1003 1022 1022 1168 1217 1313 1339 1354 1363 1396 1407 1422 1432 1440 1444 1472 1492 1733 2897 2925 2996 3001 3011 3037 3047 3069 3104 3129", "to_the_nearest_spectators_Å": ["H7–H(l) 1.95", "O23–H(l) 2.17", "H17–H(l) 2.21"], "structure_Å": "Ru1 0.00 0.00 2.12; C2 -0.21 0.15 4.33; H3 -0.89 0.89 4.74; H4 0.83 0.25 4.63; C5 -0.75 -1.07 3.85; C6 -2.22 -1.37 4.01; H7 -2.64 -1.83 3.11; H8 -2.79 -0.46 4.23; H9 -2.35 -2.07 4.85; C10 0.16 -1.98 3.16; C11 -0.33 -3.03 2.26; H12 0.24 -3.96 2.38; H13 -1.40 -3.20 2.34; C14 1.52 -2.26 3.75; H15 1.42 -3.14 4.42; H16 1.94 -1.43 4.34; H17 2.23 -2.52 2.96; C18 2.45 0.14 1.25; O19 2.25 0.16 2.48; C20 -1.85 0.45 1.65; O21 -2.77 1.15 2.09; C22 0.20 2.03 2.05; O23 0.42 2.84 2.89; Ru(s) 1.16 -0.62 -0.16; Ru(s) -0.14 1.76 0.00; Ru(s) -1.49 -0.61 -0.08; Ru(s) -0.18 -2.88 -0.03; Ru(s) 3.90 -0.63 -0.04; Ru(s) 2.56 1.71 -0.09; Ru(s) -2.91 1.71 -0.13; H(l) -4.32 -2.17 2.18; H(l) -0.18 4.79 2.16; H(l) 2.46 -4.58 2.22"}, "doubts": ["Some of these results are doubtful; see the notes after them."], "notes_on_the_results": {"doubts": ["Ru(dmbd)(CO)3* has a ligand that touches its Ru only by another atom than the usual C, which is 2.61 Å away.", "Ru(dmbd)(CO)3* on the clean face has a ligand that touches its Ru only by another atom than the usual C, which is 2.70 Å away.", "In rev-vdW-DF2 1 of 4 starts of Ru(dmbd)(CO)3* on the clean face didn't stay as they were. The lowest of those became Ru(dmbd)(CO)2* + CO*, 0.15 eV above the given state, which may be short-lived."]}, "run_times": ["a search for a fragment's layers with the learned potential PET-MAD (162 atoms): 2,599 s on 16 vCPUs (AMD EPYC).", "anneals by molecular dynamics, and relaxations with a learned potential, and not DFT (124 atoms): 93 s on one shared H100.", "relaxations with a learned potential, and not DFT, 2 runs (124 to 147 atoms): 1 s each on one shared H100.", "rev-vdW-DF2 relaxation of a slab in our DFT code, 9 runs (124 to 147 atoms): 105 to 993 s each on 16 vCPUs (AMD EPYC, Intel Xeon).", "rev-vdW-DF2 single point on a slab in our DFT code, with a search for lower electronic states, 4 runs (124 atoms): 66 to 900 s each on 16 vCPUs (AMD EPYC).", "a search for a fragment's poses with the learned potential PET-MAD (123 atoms): 978 s on 16 vCPUs (AMD EPYC).", "a search for a fragment's poses among spectators with the learned potential PET-MAD, 2 runs (147 atoms): 1,424 to 1,504 s each on 16 vCPUs (AMD EPYC).", "r²SCAN+rVV10 single point on a slab in our DFT code, with a search for lower electronic states, 4 runs (124 to 147 atoms): 358 to 686 s each on 16 vCPUs (AMD EPYC).", "optB88-vdW single point on a slab in our DFT code, with a search for lower electronic states, 4 runs (124 to 147 atoms): 111 to 252 s each on 16 vCPUs (AMD EPYC).", "RPBE single point on a slab in our DFT code, with a search for lower electronic states, 4 runs (124 to 147 atoms): 78 to 173 s each on 16 vCPUs (AMD EPYC).", "a run of our DFT code that needed more memory, 3 runs (124 to 147 atoms): 381 to 522 s each on 16 vCPUs (AMD EPYC).", "rev-vdW-DF2 single point on a slab in our DFT code, with a search for lower electronic states, 3 runs (124 to 147 atoms): 609 to 2,742 s each on 32 vCPUs (AMD EPYC, Intel Xeon).", "rev-vdW-DF2 force constants of an adsorbate by finite differences in our DFT code, 4 runs (147 atoms): 1,232 to 2,068 s each on 16 vCPUs (AMD EPYC).", "rev-vdW-DF2 relaxation with a molecule's height held in our DFT code, with the learned potential PET-MAD choosing the steps (147 atoms): 825 s on 16 vCPUs (AMD EPYC)."]}